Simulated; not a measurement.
{"formula": "TiRh4Ga3", "space_group": "P4/mmm", "property": "plasma frequency and Fermi velocity", "method": {"name": "r²SCAN", "program": "The DFT code and BoltzTraP2 26.3.1", "known_error": "In our tests on 28 metals, its plasma frequencies missed the measured ones by 13% in the median and were mostly too high, most of all in the magnets Fe and FeSn, at 1.7 and 2.6 times the measured."}, "notes": ["BoltzTraP2 interpolated the bands from 2856 irreducible k-points. The sums over the Fermi surface are at 300 K, without spin–orbit coupling. The plasma frequency is Drude's, unscreened. All electrons are taken to have one mean free path λ, which isn't calculated. Correlations that make electrons heavier are left out."], "values": {"plasma_frequency_eV": 3.77, "rms_fermi_velocity_1e5_m_per_s": 4.28, "resistivity_times_mean_free_path_1e-16_ohm_m2": 15.9, "lowest_plasma_frequency_eV": 2.81, "highest_plasma_frequency_eV": 5.18, "resistivity_times_mean_free_path_along_best_axis_1e-16_ohm_m2": 8.86, "resistivity_times_mean_free_path_along_worst_axis_1e-16_ohm_m2": 26.5}, "structure": {"cell": {"a": 4.173, "c": 6.332}, "sites": [["Ti", "1a", 0, 0, 0], ["Rh", "4i", 0, 0.5, 0.254], ["Ga", "1b", 0, 0, 0.5], ["Ga", "1c", 0.5, 0.5, 0], ["Ga", "1d", 0.5, 0.5, 0.5]], "relaxed_in": "r²SCAN", "starting_structure": "a calculated one from the Alexandria database"}, "ground_state": {"method": "r²SCAN", "program": "dft", "energy_above_hull_meV_per_atom": 8, "magnetic_order": "none"}, "notes_on_the_results": {"notes": ["The plasma frequency is 2.81 eV in the ab plane and 5.18 along c, with a root mean square of 3.77. On their own k-mesh, these sums have 0.41 states per eV and atom at the Fermi level.", "The resistivity times λ is 26.5 × 10⁻¹⁶ Ω m² in the ab plane and 8.86 along c, with a harmonic mean of 15.9."]}, "run_times": {"this_property": ["r²SCAN single point with band energies, 2 runs (8 atoms, 392 k-points): 13 s (bands at 75 k-points) and 14 s (bands at 180 k-points) on 4 vCPUs (AMD EPYC).", "r²SCAN single point with band energies, 8 runs (8 atoms, 392 k-points): from 7 s (bands at 320 k-points) to 16 s (bands at 1,428 k-points) on 16 vCPUs (AMD EPYC), summing to 97 s.", "BoltzTraP2, band interpolation and Boltzmann transport, 5 runs (8 atoms, 5 bands): from 6 s (75 irreducible k-points) to 86 s (2,856 irreducible k-points) on 4 vCPUs, summing to 1.9 min.", "Together these used 35 vCPU-minutes."]}}